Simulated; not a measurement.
{"formula": "CaNiSn", "space_group": "C2/m", "property": "orbital make-up of the electronic states", "method": {"name": "r²SCAN, with Löwdin's projections of the states", "program": "our DFT code", "known_error": "In our tests on 61 crystals, our DFT code and VASP agreed within 0.05 eV on a centre and 1 point on a share nine times in ten, but another choice of orbitals often changes a share by 10 to 60% of itself, and typically moves a centre by 0.1 eV, or by 0.3 for an early metal's d and 0.7 for a metal's p."}, "notes": ["Our DFT code projects the states on free atoms' orbitals, made orthogonal by Löwdin's method, and our own script averages over energy, so counts and shares are approximate.", "A shell's centre is the mean energy of the middle 80% of its filled states, over all its element's atoms, and its marks are the means around their 10% and 90% points. Its count includes its share of the bonds, so a formally empty shell has one too.", "Energies are from the Fermi level, and states are counted down to −12 eV, or −17 for Sn 5s and Sn 5p. A shell may have gaps between its marks, so its centre is a mean and needn't be a level. Weight in a distant band can pull a mark far out, and the centre too.", "Densities of states are of both spins, and are converged to about 5%, except beside narrow peaks and in dips. Those at the Fermi level are averaged over about 0.1 eV, so beside a steep edge they take in its tail.", "The rest of the states lies in shells that aren't named, such as most elements' outer s, or in no orbital, as between the atoms. Most metals' empty p shells aren't projected on, so their neighbours' counts and shares take in part of that weight.", "The empty d shell of Ca is projected on for the shares, and not for the counts.", "The d shell of Ca is wide enough to take in part of the neighbours' states, so its weight at the Fermi level can be too high.", "These states are calculated without spin–orbit coupling, which would split Sn 5p."], "caution": "The crystal's structure or ground state is in some doubt; see the notes after the results.", "structure": {"cell": {"a": 11.779, "b": 4.357, "c": 5.293, "beta": 101.58}, "sites": [["Ca", "4i", 0.1193, 0, 0.3195], ["Ni", "4i", 0.2055, 0, 0.8786], ["Sn", "4i", 0.4, 0, 0.1907]], "relaxed_in": "r²SCAN", "starting_structure": "a calculated one from the Alexandria database"}, "values": {"filled_shells": {"Ni 3d": {"electrons_per_atom": 9.0, "centre_eV": -1.85, "lower_mark_eV": -2.9, "upper_mark_eV": -1.0}, "Sn 5s": {"electrons_per_atom": 1.6, "centre_eV": -7.72, "lower_mark_eV": -9.1, "upper_mark_eV": -3.4}, "Sn 5p": {"electrons_per_atom": 3.5, "centre_eV": -2.74, "lower_mark_eV": -4.7, "upper_mark_eV": -0.8}}, "states_at_the_fermi_level_per_eV_per_atom": 0.55, "mean_states_per_eV_per_atom_in_ranges_from_the_fermi_level": {"−1.5 to 0 eV": 0.83, "−0.3 to 0 eV": 0.39, "0 to 0.3 eV": 0.55, "0 to 1.5 eV": 0.5}, "shares_at_the_fermi_level_percent": {"Ni 3d": 33, "Sn 5p": 28, "Ca 3d": 20, "Sn 5s": 3, "the rest": 16}, "states_at_the_fermi_level_per_eV_per_atom_of_its_element": {"Ca 3d": 0.34, "Ni 3d": 0.54, "Sn 5s": 0.05, "Sn 5p": 0.46}}, "ground_state": {"method": "r²SCAN", "program": "our DFT code", "energy_above_hull_meV_per_atom": 14, "magnetic_order": "none"}, "notes_on_the_results": {"notes": ["Within 1.5 eV of the Fermi level the density of states, per eV and atom and averaged over about 0.1 eV, is highest (2.30) at the lower end of that range. Within 1.5 eV of the Fermi level it is lowest (0.27) at −0.35 eV.", "The remaining notes are on the crystal's structure and ground state.", "Another structure of this formula, one built by analogy with a form of CaPdSn, in space group Pnma, lies 10 meV per atom below the crystal."]}, "run_times": {"this_property": ["Our DFT code, r²SCAN single point with density of states, 2 runs (6 atoms, 567 k-points, 3,328-point k-mesh for the density of states): 34 to 42 s each on 16 vCPUs (Intel Xeon).", "Of these, the runs added for the analysis of the shells (methods run: r²SCAN) used 9.1 vCPU-minutes.", "Of these, the runs added for the analysis of the Fermi level (methods run: r²SCAN) used 11 vCPU-minutes.", "A calculation may also rest on runs that weren't added for it."]}}